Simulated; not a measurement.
{"formula": "Fr2NaGaCl6", "space_group": "Fm-3m", "property": "spin–orbit splittings at the band edges", "method": {"name": "r²SCAN with spin–orbit coupling", "program": "dft", "known_error": "In our tests on 11 semiconductors with no atom heavier than tellurium, r²SCAN's split-off energies were typically 5% under the measured ones (in Carrier and Wei, arXiv:cond-mat/0403409), while its gaps are usually too narrow, and its spin splittings have had only one test against measurement (Sakano et al., arXiv:1205.3005)."}, "notes": ["The bands, and so the gap, were made self-consistent with spin–orbit coupling, with no atom moved.", "The crystal has an inversion, which with time reversal keeps every level twofold, so no band's spins are split.", "The remaining notes are on the crystal's structure and ground state.", "Nearly all the compounds of Fr from which the hull is built are copies of like elements' compounds, so a missing competing phase is likelier than usual.", "The gap of a halide in r²SCAN+rVV10 is typically 25 to 35% too narrow, by our tests."], "values": {"r²SCAN_gap_without_the_coupling_eV": 3.39, "r²SCAN_gap_with_the_coupling_eV": 3.37, "valence_top_at": "Γ", "conduction_bottom_at": "Γ", "valence_spin_splitting_meV": 0, "valence_spin_splitting_coefficient_α_eV_Å": 0, "conduction_spin_splitting_meV": 0, "conduction_spin_splitting_coefficient_α_eV_Å": 0}, "structure": {"cell": {"a": 10.334}, "sites": [["Fr", "8c", 0.25, 0.25, 0.25], ["Na", "4a", 0, 0, 0], ["Ga", "4b", 0.5, 0.5, 0.5], ["Cl", "24e", 0.2692, 0, 0]], "relaxed_in": "r²SCAN+rVV10", "starting_structure": "a guess, made by putting other elements into another crystal's structure, with its cell estimated from like compounds, by learned potentials and a fit to DFT's volumes"}, "ground_state": {"method": "r²SCAN+rVV10", "program": "dft", "energy_above_hull_meV_per_atom": 10, "magnetic_order": "none"}, "notes_on_the_results": {"notes": ["Without the coupling, the valence edge at Γ is a threefold level. With it, the second pair of levels there lies under 1 meV lower than the first, and the third 67 meV lower. The closest fit to one threefold level has a split-off energy of 67 meV. That doesn't count as a value, since without the coupling another level lies only 245 meV beyond it, and may be among those pairs.", "Without the coupling, the conduction edge isn't a threefold level that lies clear of the other bands, so it gets no split-off energy."]}, "run_times": {"this_property": ["r²SCAN single point, 2 runs (10 atoms): 9 s (5×5×5 k-mesh) and 11 s (4×4×4 k-mesh) on 4 vCPUs (Intel Xeon).", "r²SCAN single point with band energies, 2 runs (10 atoms, 4×4×4 k-mesh): 9 s (bands at 2 k-points) and 14 s (bands at 20 k-points) on 4 vCPUs (Intel Xeon).", "r²SCAN+SOC single point with band energies (10 atoms, 4×4×4 k-mesh, with a search for the band edges over many further k-points): 69 s on 16 vCPUs (Intel Xeon).", "Together these used 21 vCPU-minutes."]}}